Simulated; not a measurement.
{"formula": "Ni3Ir2B2", "space_group": "C2/m", "property": "Bader charges", "method": {"name": "r²SCAN, with Bader's analysis of the density", "program": "our DFT code", "known_error": "In our tests on over 100 crystals, our DFT code's and VASP's mean charges of an element differed by 0.01 e in the median, and by about 0.3 e at most, in perchlorates, where our DFT code's match a calculation with all the electrons."}, "notes": ["A Bader charge is not an oxidation state: in a salt it's usually smaller, and in an alloy it also counts how the atoms share the space.", "Our own script averages the atoms' charges, and gives any maximum of the density on a bond between two like atoms of a non-metal or metalloid to those atoms.", "Electrons between the atoms, as in an electride, count as an atom's unless the density has a maximum there.", "The values leave out spin–orbit coupling."], "structure": {"cell": {"a": 8.213, "b": 2.807, "c": 6.725, "beta": 113.44}, "sites": [["Ni", "2a", 0, 0, 0], ["Ni", "4i", 0.1178, 0, 0.4327], ["Ir", "4i", 0.3359, 0, 0.1975], ["B", "4i", 0.3457, 0, 0.7575]], "relaxed_in": "r²SCAN", "starting_structure": "a calculated one from the Alexandria database"}, "values": {"mean_charges_e": {"Ni": 0.19, "Ir": -0.28, "B": 0.0}, "mean_basin_volumes_Å3": {"Ni": 9.3, "Ir": 15.2, "B": 6.5}}, "ground_state": {"method": "r²SCAN", "program": "our DFT code", "energy_above_hull_meV_per_atom": 59, "magnetic_order": "none"}, "run_times": {"this_property": ["Our DFT code, r²SCAN single point with Bader charges (7 atoms, 1,458 k-points): 15 s on 16 vCPUs (AMD EPYC)."]}}